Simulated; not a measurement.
{"material": "amorphous Tm₀.₈Nb₀.₂O₁.₇ on InP", "family": "amorphous insulators on silicon, germanium and other cubic channels", "design": {"channel": "InP", "host": "Tm", "guest": "Nb", "share": 0.2, "nitrogen": 0}, "what": "one periodic stack of amorphous Tm₀.₈Nb₀.₂O₁.₇ and InP(001), with two interfaces", "formula": "In48Nb10Tm40O97P40", "method": "A stack is periodic, with two abrupt interfaces on InP(001), and has no native oxide, interlayer, hydrogen or fixed charge. Both of the channel's faces end in In. The insulator has just enough extra anions to take the electrons of the faces' cut bonds. The insulator was melted and quenched between the faces by the learned potential PET-MAD, with every mass set to 25 u, under restraints that keep the channel whole, its back bonds free of anions, the anions apart and the film unpolarised. Then r²SCAN relaxed it for up to about eight steps at one k-point, with the channel's inner planes held, and lined up the two sides by the potentials at their atoms. The insulator's edges are medians over 6 cells of the glass alone, which PET-MAD quenched and r²SCAN relaxed. They are from PBE0 with 1/ε∞ of exact exchange, in one snapshot of PET-MAD's zero-point and 300 K vibrations. The channel's edges are HSE06's at r²SCAN's lattice, with the valence edge raised as spin–orbit coupling raises r²SCAN's. The code is our DFT code, but for the channel's lattice and spin–orbit shift and the glass's ε∞, which are VASP's.", "check_against_measurements": {"summary": "This method failed its check, against internal photoemission from one group on 12 channels and photoemission from seven groups on silicon. Between channels, a change in the insulator's conduction edge over the channel's valence edge was 0.68 eV off (root mean square), where 0.5 was allowed and predicting no change gives 0.70. A change of insulator was 0.69 eV off for electrons, against 0.64, and 0.87 for holes, against 0.92. Without silica, both were about twice as far off as predicting no change. Against internal photoemission, the conduction edges of insulators other than silica lay 0.5 eV too low on silicon, on average, and 0.5 eV too high on germanium. Barriers for holes were 0.7 eV too high on average, and Al₂O₃'s and HfO₂'s on silicon 0.9 to 2.3 eV too high. Nine of the alloy channels weren't compared, SiGe among them. The channel's gap, which the barrier for electrons subtracts, is unchecked, as are the density, the permittivity and the bonds.", "properties": {}}, "known_limit": "Where our DFT code holds a lanthanide's 4f shell in the core, it uses pslibrary's PAW files with an added f projector. That projector was set by agreement with VASP, so a repeat in VASP isn't wholly independent.", "caveats": ["The potential feels no long-range field, and it sets where the ions near the interface end up, and so the interface's dipole. Melting eight pairs again in r²SCAN moved their mean barriers by up to 0.7 eV, and the standard errors leave that out.", "A stack has a gap if r²SCAN gives it over 0.3 eV at its one k-point. The others are averaged in, and the mean is unsound if they are the majority.", "The learned potential treated Tm as Lu. DFT has Tm with its 4f shell in the core, so the edges leave out any 4f levels.", "By our own rule, a cell is partly crystallised if its cations' strongest Bragg peak is over half a perfect crystal's. Glassy ones have 0.15 to 0.4 of it, and some lie between.", "The hybrid's gaps of these glasses can miss those of real films by about 2 eV either way. Silica's is 9.9 eV against a measured 8.9 (Afanas'ev and Stesmans, 2000)."], "this_stack": {"electron_barrier_ev": 2.414, "hole_barrier_ev": 1.57, "r2scan_gap_at_one_k_point_ev": 1.63}, "mean_of_all_stacks": {"electron_barrier_ev": 2.134, "hole_barrier_ev": 1.851, "percent_with_a_gap": 100.0}, "partly_crystallised": false, "strongest_bragg_peak_of_the_cations": 0.362, "mean_atom_of_the_channel_faces": {"bonds_to_insulator_anions": 2.25, "bonds_to_insulator_cations": 0.0, "bonds_along_the_face": 0.0, "share_with_under_four_bonds": 0.062}, "largest_force_left_ev_angstrom": 0.085, "quench_ps": 14.1, "structure_from_learned_potential": {"lattice_angstrom": [[11.81, 0.0, 0.0], [0.0, 11.81, 0.0], [0.0, 0.0, 31.423]], "sites_fractional": [["In", 0.9759, 0.0177, 0.489], ["In", 0.2254, 0.2308, 0.4737], ["In", 0.9986, 0.4816, 0.4831], ["In", 0.2425, 0.7851, 0.476], ["In", 0.4884, 0.9772, 0.474], ["In", 0.702, 0.2103, 0.4604], ["In", 0.4625, 0.4785, 0.4483], ["In", 0.7701, 0.7758, 0.469], ["P", 0.1213, 0.374, 0.4264], ["P", 0.3718, 0.1225, 0.4255], ["P", 0.106, 0.8873, 0.4273], ["P", 0.3501, 0.6393, 0.4238], ["P", 0.6256, 0.3765, 0.4152], ["P", 0.8693, 0.1197, 0.4245], ["P", 0.6193, 0.8705, 0.4218], ["P", 0.8878, 0.6245, 0.4294], ["In", 0.9952, 0.2471, 0.3771], ["In", 0.2445, 0.9977, 0.3785], ["In", 0.0043, 0.7523, 0.3778], ["In", 0.24, 0.4958, 0.3754], ["In", 0.4889, 0.2387, 0.374], ["In", 0.7474, 0.9963, 0.3756], ["In", 0.4959, 0.7478, 0.3752], ["In", 0.7619, 0.5106, 0.3753], ["P", 0.125, 0.125, 0.3288], ["P", 0.375, 0.375, 0.3288], ["P", 0.125, 0.625, 0.3288], ["P", 0.375, 0.875, 0.3288], ["P", 0.625, 0.125, 0.3288], ["P", 0.875, 0.375, 0.3288], ["P", 0.625, 0.625, 0.3288], ["P", 0.875, 0.875, 0.3288], ["In", 0.0, 0.0, 0.2819], ["In", 0.25, 0.25, 0.2819], ["In", 0.0, 0.5, 0.2819], ["In", 0.25, 0.75, 0.2819], ["In", 0.5, 0.0, 0.2819], ["In", 0.75, 0.25, 0.2819], ["In", 0.5, 0.5, 0.2819], ["In", 0.75, 0.75, 0.2819], ["P", 0.125, 0.375, 0.2349], ["P", 0.375, 0.125, 0.2349], ["P", 0.125, 0.875, 0.2349], ["P", 0.375, 0.625, 0.2349], ["P", 0.625, 0.375, 0.2349], ["P", 0.875, 0.125, 0.2349], ["P", 0.625, 0.875, 0.2349], ["P", 0.875, 0.625, 0.2349], ["In", 0.0, 0.25, 0.1879], ["In", 0.25, 0.0, 0.1879], ["In", 0.0, 0.75, 0.1879], ["In", 0.25, 0.5, 0.1879], ["In", 0.5, 0.25, 0.1879], ["In", 0.75, 0.0, 0.1879], ["In", 0.5, 0.75, 0.1879], ["In", 0.75, 0.5, 0.1879], ["P", 0.125, 0.125, 0.1409], ["P", 0.375, 0.375, 0.1409], ["P", 0.125, 0.625, 0.1409], ["P", 0.375, 0.875, 0.1409], ["P", 0.625, 0.125, 0.1409], ["P", 0.875, 0.375, 0.1409], ["P", 0.625, 0.625, 0.1409], ["P", 0.875, 0.875, 0.1409], ["In", 0.0044, 0.9963, 0.0952], ["In", 0.2571, 0.2447, 0.0936], ["In", 0.9987, 0.507, 0.094], ["In", 0.2469, 0.7517, 0.0936], ["In", 0.4965, 0.0041, 0.0943], ["In", 0.746, 0.2548, 0.0955], ["In", 0.5027, 0.4998, 0.0938], ["In", 0.7501, 0.7482, 0.0934], ["P", 0.1329, 0.3812, 0.0518], ["P", 0.3859, 0.1282, 0.0424], ["P", 0.1296, 0.8811, 0.0443], ["P", 0.3769, 0.6277, 0.0476], ["P", 0.6271, 0.3754, 0.0442], ["P", 0.8758, 0.1272, 0.054], ["P", 0.6134, 0.8697, 0.0481], ["P", 0.8824, 0.6366, 0.0422], ["In", 0.011, 0.2464, 0.0111], ["In", 0.2514, 0.0084, 0.995], ["In", 0.9834, 0.7914, 0.9958], ["In", 0.2762, 0.4772, 0.0053], ["In", 0.5042, 0.2588, 0.9921], ["In", 0.7437, 0.0032, 0.0127], ["In", 0.4683, 0.772, 0.9998], ["In", 0.7795, 0.4799, 0.0038], ["O", 0.8108, 0.4427, 0.7674], ["Tm", 0.1656, 0.8686, 0.6612], ["O", 0.9999, 0.8723, 0.6225], ["Tm", 0.4391, 0.4801, 0.5628], ["O", 0.3454, 0.7635, 0.6607], ["O", 0.2878, 0.648, 0.7894], ["O", 0.2163, 0.3478, 0.7696], ["O", 0.81, 0.9324, 0.6969], ["O", 0.0953, 0.4763, 0.8382], ["O", 0.3671, 0.8909, 0.9672], ["Nb", 0.5804, 0.7414, 0.5518], ["O", 0.6831, 0.0978, 0.9612], ["Nb", 0.1684, 0.5166, 0.8983], ["O", 0.2476, 0.8804, 0.5941], ["O", 0.0096, 0.7894, 0.9308], ["O", 0.5341, 0.1708, 0.7542], ["O", 0.8392, 0.6726, 0.7607], ["O", 0.6001, 0.9536, 0.7557], ["Tm", 0.4432, 0.8612, 0.9046], ["O", 0.433, 0.7567, 0.8437], ["O", 0.7584, 0.5016, 0.9379], ["O", 0.859, 0.49, 0.5253], ["Tm", 0.9849, 0.062, 0.599], ["Tm", 0.6492, 0.6211, 0.9091], ["O", 0.6456, 0.1714, 0.5897], ["Nb", 0.0601, 0.7867, 0.5708], ["Tm", 0.3784, 0.3279, 0.9044], ["Tm", 0.8147, 0.8204, 0.642], ["O", 0.172, 0.8317, 0.8103], ["O", 0.6581, 0.1226, 0.8324], ["O", 0.0795, 0.9976, 0.6953], ["O", 0.9858, 0.1993, 0.9247], ["O", 0.026, 0.2267, 0.7084], ["O", 0.2042, 0.3098, 0.655], ["O", 0.1278, 0.1043, 0.4989], ["O", 0.682, 0.6623, 0.5108], ["Tm", 0.1897, 0.1355, 0.6792], ["O", 0.8277, 0.918, 0.4997], ["O", 0.9662, 0.9876, 0.8626], ["Tm", 0.9, 0.2954, 0.6592], ["O", 0.8569, 0.5324, 0.8419], ["O", 0.7375, 0.3, 0.5144], ["O", 0.3651, 0.8341, 0.7477], ["O", 0.7724, 0.2305, 0.8875], ["Tm", 0.3137, 0.7075, 0.5917], ["O", 0.8201, 0.4004, 0.6074], ["O", 0.4133, 0.0591, 0.573], ["Nb", 0.9373, 0.4371, 0.801], ["O", 0.8858, 0.3481, 0.9848], ["O", 0.9611, 0.4582, 0.6864], ["O", 0.1859, 0.3347, 0.9021], ["O", 0.455, 0.6039, 0.7093], ["Tm", 0.6829, 0.4671, 0.5072], ["O", 0.9687, 0.2856, 0.8197], ["O", 0.1362, 0.6947, 0.6161], ["O", 0.2667, 0.4584, 0.5853], ["O", 0.1632, 0.1075, 0.6043], ["O", 0.0092, 0.4906, 0.9155], ["Tm", 0.353, 0.0835, 0.8577], ["O", 0.1532, 0.1645, 0.9845], ["O", 0.3006, 0.9905, 0.6737], ["O", 0.8114, 0.9673, 0.7932], ["O", 0.6818, 0.7114, 0.6001], ["Tm", 0.2419, 0.0267, 0.5484], ["O", 0.6414, 0.5773, 0.7583], ["O", 0.1798, 0.7198, 0.5337], ["O", 0.2108, 0.5546, 0.9526], ["Tm", 0.8564, 0.1273, 0.8328], ["O", 0.3317, 0.4925, 0.8753], ["Tm", 0.8236, 0.8633, 0.8485], ["Tm", 0.7255, 0.0272, 0.5436], ["Nb", 0.3302, 0.8396, 0.8065], ["O", 0.5167, 0.025, 0.8908], ["O", 0.5905, 0.1119, 0.4997], ["Nb", 0.533, 0.4784, 0.7247], ["O", 0.4674, 0.3338, 0.6026], ["O", 0.7998, 0.1604, 0.7617], ["O", 0.6359, 0.4928, 0.5704], ["Tm", 0.3833, 0.279, 0.7655], ["Tm", 0.6453, 0.3513, 0.6228], ["O", 0.1657, 0.1325, 0.8594], ["Tm", 0.4238, 0.0111, 0.7267], ["Tm", 0.4252, 0.5734, 0.8263], ["O", 0.5955, 0.8828, 0.5277], ["O", 0.3819, 0.9925, 0.8006], ["O", 0.5279, 0.7242, 0.9398], ["O", 0.9303, 0.7085, 0.5611], ["Tm", 0.1694, 0.2996, 0.5812], ["O", 0.5436, 0.2466, 0.9241], ["O", 0.1498, 0.6645, 0.8764], ["O", 0.4375, 0.5747, 0.6221], ["O", 0.7223, 0.2534, 0.6702], ["Tm", 0.8097, 0.5768, 0.5854], ["Tm", 0.8787, 0.359, 0.9189], ["Tm", 0.7986, 0.5672, 0.7053], ["O", 0.6987, 0.7611, 0.8126], ["O", 0.1193, 0.7372, 0.7078], ["Tm", 0.1663, 0.3031, 0.8303], ["Nb", 0.1516, 0.163, 0.9196], ["Tm", 0.1179, 0.3826, 0.7149], ["O", 0.299, 0.2314, 0.5346], ["O", 0.2924, 0.9121, 0.8734], ["Tm", 0.4872, 0.205, 0.5523], ["O", 0.4739, 0.4434, 0.7807], ["O", 0.9975, 0.2552, 0.6032], ["Nb", 0.6486, 0.1242, 0.9037], ["Nb", 0.6587, 0.0932, 0.7746], ["O", 0.6469, 0.4826, 0.6795], ["O", 0.7586, 0.9558, 0.6029], ["O", 0.3063, 0.1503, 0.7309], ["O", 0.0328, 0.5135, 0.7639], ["Tm", 0.5334, 0.6986, 0.6547], ["Tm", 0.9282, 0.0653, 0.7155], ["O", 0.6925, 0.7315, 0.6899], ["O", 0.0574, 0.365, 0.5281], ["O", 0.3555, 0.2583, 0.8371], ["O", 0.3882, 0.38, 0.9706], ["O", 0.6105, 0.566, 0.8465], ["Tm", 0.0554, 0.611, 0.6672], ["O", 0.8749, 0.9253, 0.9817], ["O", 0.889, 0.1163, 0.5424], ["O", 0.5376, 0.0068, 0.6698], ["O", 0.4848, 0.7994, 0.5994], ["O", 0.766, 0.0046, 0.8906], ["O", 0.4466, 0.6583, 0.5379], ["O", 0.3153, 0.1562, 0.923], ["O", 0.7762, 0.7294, 0.8952], ["Tm", 0.1073, 0.6548, 0.8061], ["Tm", 0.7351, 0.8346, 0.7455], ["O", 0.2142, 0.527, 0.6882], ["Tm", 0.893, 0.3076, 0.5518], ["Tm", 0.289, 0.6808, 0.7186], ["Tm", 0.3342, 0.4316, 0.6485], ["O", 0.9708, 0.7518, 0.8414], ["Tm", 0.9368, 0.6525, 0.8962], ["Tm", 0.9236, 0.0216, 0.9278], ["Tm", 0.6952, 0.083, 0.6482], ["Nb", 0.7336, 0.6107, 0.8044], ["O", 0.1152, 0.0037, 0.9298], ["O", 0.342, 0.9126, 0.5014], ["O", 0.0576, 0.9334, 0.5446], ["O", 0.4405, 0.3643, 0.7027], ["O", 0.8794, 0.6441, 0.6481], ["O", 0.4979, 0.4028, 0.5052], ["Tm", 0.4138, 0.9515, 0.6249], ["O", 0.885, 0.1089, 0.653], ["Tm", 0.1083, 0.8699, 0.876]]}, "structure_after_r2scan": {"lattice_angstrom": [[11.81, 0.0, 0.0], [0.0, 11.81, 0.0], [0.0, 0.0, 31.423]], "sites_fractional": [["In", 0.9738, 0.0136, 0.4888], ["In", 0.2199, 0.2305, 0.4738], ["In", 0.0003, 0.4797, 0.484], ["In", 0.242, 0.7776, 0.4743], ["In", 0.4887, 0.9709, 0.4742], ["In", 0.6971, 0.2072, 0.4589], ["In", 0.4586, 0.4694, 0.448], ["In", 0.7705, 0.7701, 0.4698], ["P", 0.1199, 0.3744, 0.4259], ["P", 0.3715, 0.1222, 0.4264], ["P", 0.1053, 0.8853, 0.4269], ["P", 0.3519, 0.6338, 0.4233], ["P", 0.624, 0.3752, 0.4136], ["P", 0.8677, 0.1182, 0.4243], ["P", 0.6201, 0.8661, 0.4221], ["P", 0.8896, 0.6224, 0.4293], ["In", 0.9938, 0.246, 0.3776], ["In", 0.2441, 0.9974, 0.3796], ["In", 0.0036, 0.7512, 0.3779], ["In", 0.2392, 0.4948, 0.375], ["In", 0.4864, 0.2361, 0.3739], ["In", 0.7461, 0.9939, 0.3761], ["In", 0.4959, 0.7462, 0.3754], ["In", 0.7624, 0.5108, 0.3757], ["P", 0.125, 0.125, 0.3288], ["P", 0.375, 0.375, 0.3288], ["P", 0.125, 0.625, 0.3288], ["P", 0.375, 0.875, 0.3288], ["P", 0.625, 0.125, 0.3288], ["P", 0.875, 0.375, 0.3288], ["P", 0.625, 0.625, 0.3288], ["P", 0.875, 0.875, 0.3288], ["In", 0.0, 0.0, 0.2819], ["In", 0.25, 0.25, 0.2819], ["In", 0.0, 0.5, 0.2819], ["In", 0.25, 0.75, 0.2819], ["In", 0.5, 0.0, 0.2819], ["In", 0.75, 0.25, 0.2819], ["In", 0.5, 0.5, 0.2819], ["In", 0.75, 0.75, 0.2819], ["P", 0.125, 0.375, 0.2349], ["P", 0.375, 0.125, 0.2349], ["P", 0.125, 0.875, 0.2349], ["P", 0.375, 0.625, 0.2349], ["P", 0.625, 0.375, 0.2349], ["P", 0.875, 0.125, 0.2349], ["P", 0.625, 0.875, 0.2349], ["P", 0.875, 0.625, 0.2349], ["In", 0.0, 0.25, 0.1879], ["In", 0.25, 0.0, 0.1879], ["In", 0.0, 0.75, 0.1879], ["In", 0.25, 0.5, 0.1879], ["In", 0.5, 0.25, 0.1879], ["In", 0.75, 0.0, 0.1879], ["In", 0.5, 0.75, 0.1879], ["In", 0.75, 0.5, 0.1879], ["P", 0.125, 0.125, 0.1409], ["P", 0.375, 0.375, 0.1409], ["P", 0.125, 0.625, 0.1409], ["P", 0.375, 0.875, 0.1409], ["P", 0.625, 0.125, 0.1409], ["P", 0.875, 0.375, 0.1409], ["P", 0.625, 0.625, 0.1409], ["P", 0.875, 0.875, 0.1409], ["In", 0.0037, 0.9962, 0.0946], ["In", 0.2588, 0.2432, 0.0932], ["In", 0.0029, 0.5035, 0.0925], ["In", 0.2479, 0.7483, 0.0932], ["In", 0.5004, 0.0004, 0.0948], ["In", 0.7477, 0.2543, 0.0944], ["In", 0.5045, 0.4971, 0.0936], ["In", 0.7534, 0.7453, 0.0935], ["P", 0.1354, 0.3754, 0.049], ["P", 0.3983, 0.1324, 0.0443], ["P", 0.1308, 0.8795, 0.0445], ["P", 0.3763, 0.6212, 0.0471], ["P", 0.6262, 0.3736, 0.0431], ["P", 0.8748, 0.1246, 0.052], ["P", 0.6155, 0.8647, 0.0483], ["P", 0.8876, 0.6399, 0.0418], ["In", 0.0125, 0.2407, 0.008], ["In", 0.2672, 0.0061, 0.0021], ["In", 0.9809, 0.8022, 0.994], ["In", 0.2883, 0.4638, 0.0031], ["In", 0.5243, 0.2421, 0.9874], ["In", 0.7342, 0.0054, 0.0106], ["In", 0.4702, 0.7668, 0.0007], ["In", 0.7807, 0.4825, 0.0053], ["O", 0.8319, 0.4088, 0.7575], ["Tm", 0.1643, 0.8612, 0.658], ["O", 0.9952, 0.8637, 0.6193], ["Tm", 0.4358, 0.4744, 0.561], ["O", 0.3421, 0.7545, 0.6593], ["O", 0.2752, 0.6493, 0.7896], ["O", 0.209, 0.3381, 0.7696], ["O", 0.8105, 0.925, 0.6967], ["O", 0.0944, 0.4698, 0.838], ["O", 0.3673, 0.8862, 0.9691], ["Nb", 0.5789, 0.7359, 0.5513], ["O", 0.6467, 0.1077, 0.9662], ["Nb", 0.1641, 0.5093, 0.8985], ["O", 0.2476, 0.8727, 0.5919], ["O", 0.9931, 0.7772, 0.93], ["O", 0.5305, 0.1644, 0.7591], ["O", 0.83, 0.6648, 0.7645], ["O", 0.5954, 0.9478, 0.7543], ["Tm", 0.4303, 0.8501, 0.9049], ["O", 0.4214, 0.751, 0.8437], ["O", 0.7637, 0.5009, 0.9375], ["O", 0.8588, 0.4824, 0.5244], ["Tm", 0.9856, 0.0556, 0.5997], ["Tm", 0.6337, 0.6011, 0.9099], ["O", 0.6429, 0.1664, 0.5885], ["Nb", 0.0575, 0.7791, 0.5677], ["Tm", 0.3789, 0.32, 0.9023], ["Tm", 0.8137, 0.8147, 0.6414], ["O", 0.1569, 0.831, 0.8107], ["O", 0.6638, 0.1197, 0.8359], ["O", 0.0734, 0.9952, 0.6874], ["O", 0.997, 0.2115, 0.9366], ["O", 0.0254, 0.2204, 0.7064], ["O", 0.2026, 0.3055, 0.6535], ["O", 0.1268, 0.0987, 0.4965], ["O", 0.6825, 0.6564, 0.5108], ["Tm", 0.1902, 0.1308, 0.6767], ["O", 0.8249, 0.9155, 0.4985], ["O", 0.9411, 0.9882, 0.8642], ["Tm", 0.8956, 0.2917, 0.6583], ["O", 0.8501, 0.5199, 0.8384], ["O", 0.7375, 0.293, 0.5127], ["O", 0.354, 0.829, 0.7478], ["O", 0.8011, 0.1883, 0.8941], ["Tm", 0.3114, 0.6974, 0.5913], ["O", 0.8163, 0.3945, 0.6062], ["O", 0.414, 0.0493, 0.5693], ["Nb", 0.9363, 0.4294, 0.7976], ["O", 0.8779, 0.3461, 0.9874], ["O", 0.9618, 0.4529, 0.6845], ["O", 0.1871, 0.3258, 0.9029], ["O", 0.4605, 0.6075, 0.7128], ["Tm", 0.6817, 0.4605, 0.5061], ["O", 0.9688, 0.2779, 0.8192], ["O", 0.133, 0.688, 0.6128], ["O", 0.2646, 0.4566, 0.5847], ["O", 0.1648, 0.1032, 0.6021], ["O", 0.0059, 0.4795, 0.9158], ["Tm", 0.3399, 0.075, 0.8565], ["O", 0.1658, 0.1501, 0.9866], ["O", 0.2984, 0.9821, 0.6725], ["O", 0.7981, 0.9616, 0.7956], ["O", 0.6816, 0.7049, 0.5997], ["Tm", 0.2407, 0.0197, 0.5462], ["O", 0.6548, 0.5429, 0.7625], ["O", 0.176, 0.7112, 0.5305], ["O", 0.2133, 0.5425, 0.9525], ["Tm", 0.86, 0.1262, 0.829], ["O", 0.3268, 0.4851, 0.8752], ["Tm", 0.8061, 0.8594, 0.8519], ["Tm", 0.7225, 0.0245, 0.5437], ["Nb", 0.3162, 0.8322, 0.8064], ["O", 0.5052, 0.0136, 0.8884], ["O", 0.5897, 0.1072, 0.4982], ["Nb", 0.5343, 0.477, 0.726], ["O", 0.4632, 0.3277, 0.6013], ["O", 0.7912, 0.1507, 0.7601], ["O", 0.6323, 0.4868, 0.5688], ["Tm", 0.379, 0.2759, 0.7649], ["Tm", 0.6395, 0.3509, 0.6228], ["O", 0.158, 0.1255, 0.8613], ["Tm", 0.4181, 0.0026, 0.7262], ["Tm", 0.4122, 0.5694, 0.8256], ["O", 0.5937, 0.8764, 0.5264], ["O", 0.3713, 0.9841, 0.8001], ["O", 0.5229, 0.7167, 0.94], ["O", 0.9281, 0.701, 0.5568], ["Tm", 0.1681, 0.2938, 0.5809], ["O", 0.5503, 0.2424, 0.9148], ["O", 0.1382, 0.6574, 0.8775], ["O", 0.4385, 0.5656, 0.6214], ["O", 0.7165, 0.2518, 0.6694], ["Tm", 0.8075, 0.5714, 0.5845], ["Tm", 0.8768, 0.3507, 0.9215], ["Tm", 0.7992, 0.5583, 0.7064], ["O", 0.6768, 0.763, 0.8105], ["O", 0.1171, 0.7316, 0.7047], ["Tm", 0.1609, 0.2964, 0.8313], ["Nb", 0.1551, 0.1554, 0.9231], ["Tm", 0.1152, 0.3779, 0.714], ["O", 0.2968, 0.2267, 0.5337], ["O", 0.279, 0.9039, 0.8742], ["Tm", 0.4853, 0.1999, 0.5506], ["O", 0.4603, 0.4433, 0.7798], ["O", 0.996, 0.2489, 0.6029], ["Nb", 0.6372, 0.1044, 0.9006], ["Nb", 0.6544, 0.0826, 0.7762], ["O", 0.6423, 0.4884, 0.6776], ["O", 0.7506, 0.9497, 0.6029], ["O", 0.3079, 0.1468, 0.7281], ["O", 0.0323, 0.5159, 0.7628], ["Tm", 0.5377, 0.6859, 0.6541], ["Tm", 0.9275, 0.0601, 0.7128], ["O", 0.6946, 0.7232, 0.691], ["O", 0.0572, 0.356, 0.5267], ["O", 0.3496, 0.2495, 0.8359], ["O", 0.4035, 0.3684, 0.9686], ["O", 0.5943, 0.5576, 0.8464], ["Tm", 0.0548, 0.6043, 0.6645], ["O", 0.8713, 0.9348, 0.98], ["O", 0.8888, 0.1084, 0.5427], ["O", 0.5337, 0.0008, 0.6695], ["O", 0.485, 0.7903, 0.5991], ["O", 0.7353, 0.9741, 0.9034], ["O", 0.4454, 0.6532, 0.5364], ["O", 0.3177, 0.1473, 0.9226], ["O", 0.7573, 0.6988, 0.8836], ["Tm", 0.0961, 0.6515, 0.8071], ["Tm", 0.7336, 0.8286, 0.7453], ["O", 0.2146, 0.5206, 0.6872], ["Tm", 0.8914, 0.3004, 0.5511], ["Tm", 0.2863, 0.6744, 0.7176], ["Tm", 0.3362, 0.4239, 0.6481], ["O", 0.9572, 0.7509, 0.8434], ["Tm", 0.9256, 0.6374, 0.896], ["Tm", 0.9063, 0.0444, 0.9275], ["Tm", 0.6896, 0.0799, 0.6478], ["Nb", 0.7244, 0.6151, 0.8098], ["O", 0.0924, 0.0043, 0.9282], ["O", 0.3389, 0.9074, 0.4984], ["O", 0.059, 0.9268, 0.5424], ["O", 0.4457, 0.3615, 0.7021], ["O", 0.8769, 0.637, 0.647], ["O", 0.4958, 0.3905, 0.5039], ["Tm", 0.4131, 0.9441, 0.6232], ["O", 0.8777, 0.1051, 0.6516], ["Tm", 0.0912, 0.8678, 0.8773]]}, "definitions": "The barrier for holes is the channel's valence edge less the insulator's, and that for electrons is the insulator's conduction edge less the channel's. By our own rule, the glass's valence edge passes over one filled level for every 20 anions, which in oxides usually puts it 0.2 to 0.7 eV under the highest, and with nitrogen can put it further. Its conduction edge passes over up to as many empty levels that are spread over fewer than ten atoms.", "run_times": ["r²SCAN and HSE06 on the channel's crystal in our DFT code (8 atoms): 28 s on 16 vCPUs (AMD EPYC).", "melt, quench and vibrations of the glass with PET-MAD, 6 runs (97 atoms): 1,325 to 2,399 s each on 4 vCPUs (AMD EPYC, Intel Xeon).", "r²SCAN relaxation of the glass in our DFT code, 6 runs (97 atoms): 447 to 767 s each on 16 vCPUs (AMD EPYC, Intel Xeon).", "levels of the glass in our DFT code, once with HSE06 and twice with dielectric-dependent PBE0, 6 runs (97 atoms): 225 to 471 s each on 16 vCPUs (AMD EPYC, Intel Xeon).", "melt and quench of the insulator on the channel with PET-MAD, 10 runs (235 atoms): 542 to 2,800 s each on 16 vCPUs (AMD EPYC, Intel Xeon).", "r²SCAN relaxation of the stack in our DFT code, 10 runs (235 atoms): 263 to 876 s each on 16 vCPUs (AMD EPYC, Intel Xeon)."]}